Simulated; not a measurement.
{"formula": "LiCaTmF6", "space_group": "P4_2nm", "property": "point defect", "of": {"defect": "Ca on Tm's site"}, "method": {"name": "HSE06 supercell at one k-point, with the atoms held where r²SCAN left them after a search in PBEsol, and corrected for its size", "program": "VASP 6.6.1, with our DFT code for the band gap and the permittivities, and pydefect 0.10.1 for the correction", "known_error": "This sort of defect wasn't checked systematically, but donors' levels deeper than 0.1 eV were 0.3 eV from measured ones on average, and anion vacancies' 0.5 eV; it binds localised holes less deeply than our study in r²SCAN, by up to 2 eV in the widest gaps."}, "notes": ["Charges from +1 to −1 were calculated, in a supercell of 72 atoms whose images lie 10.0 Å apart. There, at one mean-value k-point, away from Γ, VASP relaxed nine defect structures with PBEsol, and then, with r²SCAN, the best at each charge that the defect held. A relaxation stops, often at its first step in the second functional, once it is predicted to gain under 4 meV more in the first or 8 meV in the second, and that gain is counted. One that runs out of steps may have up to 50 meV left. The size correction (after Kumagai and Oba) uses a static permittivity of 7.3 to 8.4 by axis.", "Only the nearest neighbours are listed, so longer bonds may be left out.", "The remaining notes are on the crystal's structure and ground state.", "Tm is calculated as trivalent, with its 4f electrons held in the core, so their moment and levels are left out. Its PAW file is pslibrary's, regenerated with an added f projector that was set by agreement with VASP.", "Tm's empty 4f level may really lie below the conduction band, and narrow the gap.", "The gap in r²SCAN is usually too narrow, unless a real 4f level lies inside it."], "caution": "Some of these results are doubtful; see the notes after them.", "structure": {"cell": {"a": 4.992, "c": 10.065}, "sites": [["Li", "2a", 0, 0, 0], ["Ca", "2a", 0, 0, 0.3307], ["Tm", "2a", 0, 0, 0.6644], ["F", "4c", 0.1859, 0.1859, 0.8314], ["F", "4c", 0.1982, 0.1982, 0.1565], ["F", "4c", 0.2022, 0.2022, 0.5066]], "relaxed_in": "r²SCAN", "starting_structure": "a calculated one from the Alexandria database"}, "values": {"host_band_gap_eV": 9.25, "stable_charges": [0, -1], "further_charges_may_be_stable": true, "transition_levels": [{"charges": "0/-1", "above_valence_band_eV": 1.01, "below_conduction_band_eV": 8.25}]}, "ground_state": {"method": "r²SCAN", "program": "our DFT code", "energy_above_hull_meV_per_atom": 112, "magnetic_order_without_4f_moments": "none"}, "notes_on_the_results": {"notes": ["VASP then ran HSE06 on two of the defect's structures and on the perfect cell, with the atoms held. Those are the states that were stable in r²SCAN or might become so, and the hybrid hasn't tested any other charge. The valence-band top is the perfect cell's highest level, moved by r²SCAN's step from its k-point to the true top, and the gap of 9.3 eV is HSE06's by our DFT code. The 4f electrons of Tm are held in the core, so any band edge, level or trapping that they would bring is left out.", "As the Fermi level rises through the gap, the defect's charge goes from 0 to −1. (0/−1) lies 1.01 eV above the valence-band top and 8.25 eV below the conduction-band bottom. No positive state was found to be stable in the gap (but no starting structure put a second hole into the first one's distortion).", "Counting from the valence-band top, the study from r²SCAN's energies, in the same gap, has (0/−1) at 2.97 eV. That study's energy at a charge of 0 isn't plain r²SCAN's, whose self-interaction tends to spread a carrier. The trapped hole's energy is taken from its orbital, as calculated in the same structure without that carrier.", "At a charge of −1, it has 6 F at 2.24 to 2.27 Å, where Tm had 6 F at 2.13 Å. At a charge of 0, with one unpaired electron and 83% of the atoms' spin on one F, it has 6 F at 2.15 to 2.60 Å, where Tm had 6 F at 2.13 Å, and lies 0.4 Å off the site.", "With self-interaction taken out, the study in r²SCAN traps a hole 2.97 eV from the valence-band top, at a charge of 0. Methods can differ by half an eV or more on such a carrier, even on one structure.", "HSE06 often makes so wide a gap too narrow, by a few tenths of an eV or, in the widest, by over 2 eV, so levels may lie further from one edge or both than is given, and one just inside the true gap may be missed."]}, "run_times": {"this_property": ["Our DFT code, r²SCAN single point (18 atoms, 75 k-points): 27 s on 4 vCPUs (Intel Xeon).", "Our DFT code, HSE06 single point (18 atoms, 18 k-points): 24 s on 16 vCPUs (Intel Xeon).", "Our DFT code, r²SCAN single point with band energies (18 atoms, 64 k-points, bands at 4 k-points): 14 s on 4 vCPUs (Intel Xeon).", "Our DFT code, r²SCAN DFPT Γ-point phonons, permittivity and Born charges with their ground state (18 atoms, 75 k-points): 9.6 min on 16 vCPUs (Intel Xeon).", "pydefect, finite-size charge corrections, 19 runs: 2 to 3 s each on 4 vCPUs (Intel Xeon), summing to 43 s.", "Its runs, timed or not, include those on the perfect crystal, and the semilocal search for the defect's structures."]}}